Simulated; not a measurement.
{"formula": "CsKZrS3", "space_group": "C2/c", "property": "refractive index and optical absorption", "method": {"name": "r²SCAN+rVV10 by independent particles, moved to HSE06's gap, without excitons, local fields, phonons or spin–orbit coupling", "program": "dft", "known_error": "In our tests on 54 crystals with direct gaps over 1.2 eV, it missed the refractive index measured below the gap by 3% on average, while Abbe numbers were about a quarter too high, and absorption near the edge was often only half the measured."}, "notes": ["The onsets share the error of HSE06's gap. In our tests on 150 semiconductors to which it gave 1 to 4 eV, HSE06 missed the measured gap by 0.3 eV on average, and was up to about 1 eV too narrow in ionic ones.", "Coordinates of k are in the reciprocal axes of the conventional cell.", "The remaining notes are on the crystal's structure and ground state.", "The gap in r²SCAN+rVV10 is typically 20 to 30% too narrow, by our tests."], "structure": {"cell": {"a": 7.427, "b": 14.812, "c": 6.937, "beta": 102.75}, "sites": [["Cs", "4e", 0, 0.2561, 0.25], ["K", "4e", 0, 0.5879, 0.25], ["Zr", "4e", 0, 0.9522, 0.25], ["S", "4e", 0, 0.792, 0.25], ["S", "8f", 0.2179, 0.0408, 0.5029]], "relaxed_in": "r²SCAN+rVV10", "starting_structure": "a calculated one from the Alexandria database"}, "values": {"refractive_index_at_long_wavelengths": 2.1, "electronic_permittivity": 4.39, "refractive_index_at_589_nm": 2.22, "refractive_index_at_589_nm_by_polarisation": {"nearly perpendicular to the bc plane": 2.09, "along b": 2.26, "at 5° from c": 2.3}, "birefringence_at_long_wavelengths": 0.152, "birefringence_at_589_nm": 0.214, "abbe_number": 11, "onset_of_direct_absorption_at_1_per_μm_eV": 3.12, "onset_above_band_gap_eV": 0.12, "onset_of_direct_absorption_at_10_per_μm_eV": 3.44, "direct_absorption_at_589_nm_per_μm": 0, "efficiency_of_an_ideal_solar_cell_0.5_μm_thick_by_direct_absorption_percent": 3.1}, "ground_state": {"method": "r²SCAN+rVV10", "program": "dft", "energy_above_hull_meV_per_atom": 22, "magnetic_order": "none"}, "notes_on_the_results": {"notes": ["Every transition is moved up by 0.63 eV, which makes the least direct gap 3.12 eV, as in HSE06. The band gap in HSE06 is 3.00 eV, and without phonons nothing is absorbed between the two.", "The transition across r²SCAN+rVV10's least direct gap, at the zone-boundary point k = (0, 1, 0), is weak: its Kane energy 2|p|²/m is 0.39 eV, as a mean over polarisations. The first transition at that point whose mean Kane energy is 1 eV or more lies 1.37 eV higher.", "Some polarisation reaches 1 per μm at 3.12 eV, and at 3.32 eV all of them do, a spread of 0.21 eV. The first polarisation lies at 34° from c and the last at 8° from a, 77° apart.", "Up to 10 eV, the mean ε₂, smoothed by 0.1 eV, has peaks of 3.4 at 3.7 eV, 4.7 at 4.9 eV and 5.8 at 7.3 eV.", "Sunlight (AM1.5G) offers 1.9 mA/cm² above the band gap of 3.00 eV, of which a film 500 nm thick on a mirror, with no reflection at its front, absorbs 1.3 by direct transitions. With only the radiative loss of a perfect absorber with that gap, a film's efficiency would be 3.1%."]}, "run_times": {"this_property": ["HSE06 single point with band energies (12 atoms, 24 k-points, bands at 4 k-points): 15 s on 16 vCPUs (AMD EPYC).", "r²SCAN+rVV10 single point with independent-particle optics (12 atoms, 48 k-points, 123 bands, k·p interpolation between the k-points): 38 s on 4 vCPUs (AMD EPYC).", "r²SCAN+rVV10 single point with independent-particle optics (12 atoms, 48 k-points, 1 k-point for the optics, 34 empty bands): 26 s on 4 vCPUs (AMD EPYC).", "Together these used 8.3 vCPU-minutes."]}}